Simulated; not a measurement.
{"title": "Co-reactant's ligand exchange, on amorphous InGaZnO₄ with 6.9 OH per nm²: first ZrCp(NMe₂)₃ binds at O–H and loses NMe₂ as HNMe₂; and in this step H₂O replaces the grafted group's NMe₂ with OH, releasing HNMe₂", "sort": "co-reactant's ligand exchange", "process": "Steps of this sort occur in a co-reactant's half-cycle of atomic layer deposition. These molecules and this surface are one of many combinations that were calculated for comparison, and need not be a working process.", "equation": "O–Zr(C₅H₅)(NMe₂)₂* + H₂O → O–Zr(C₅H₅)(NMe₂)(OH)* + HNMe₂", "notation": "A star marks what is bound to the surface. The atoms before a grafted atom count the surface's hydrogens that its ligands have taken, and it may be bonded to more. Cp is cyclopentadienyl and NMe₂ is dimethylamido.", "surface": "amorphous InGaZnO₄ with 6.9 OH per nm², carrying the product of O–H* + ZrCp(NMe₂)₃ → O–Zr(C₅H₅)(NMe₂)₂* + HNMe₂. Its Zr atom is bonded to two O of the face's own", "molecules": ["ZrCp(NMe₂)₃, (cyclopentadienyl)tris(dimethylamido)zirconium", "H₂O, water", "HNMe₂, dimethylamine"], "series": [{"series": "on several surfaces: first ZrCp(NMe₂)₃ binds at X–H and loses NMe₂ as HNMe₂; and in this step H₂O replaces the grafted group's NMe₂ with OH, releasing HNMe₂", "what_changes": "the surface", "here": "amorphous InGaZnO₄ with 6.9 OH per nm²"}, {"series": "on amorphous InGaZnO₄ with 6.9 OH per nm²: first M(C₅H₅)(NMe₂)₃ binds at O–H and loses NMe₂ as HNMe₂; and in this step H₂O replaces the grafted group's NMe₂ with OH, releasing HNMe₂", "what_changes": "the central atom M", "here": "Zr"}, {"series": "on amorphous InGaZnO₄ with 6.9 OH per nm²: first a precursor of Zr binds at O–H and loses NMe₂ as HNMe₂; and in this step H₂O replaces the grafted group's NMe₂ with OH, releasing HNMe₂", "what_changes": "the rest of the precursor", "here": "ZrCp(NMe₂)₃"}], "method": {"slab": "The slab was cut from a glass that the learned potential PET-MAD-S 1.6 quenched from the melt, and that r²SCAN+rVV10 relaxed to zero stress. Its lower part is held, and carries three split water molecules. That potential placed the water, and annealed the slab, and r²SCAN+rVV10 then chose among several forms. This is one patch of 1.2 nm² of one glass, whose sites differ from each other and from other patches'. For this record DFT relaxed all but the 49 held atoms of the slab's 133 (Ga₁₂In₁₂Zn₁₂ZrC₉H₃₀N₂O₅₅), in a periodic cell of 10.83 by 10.76 Å at 88° (1.16 nm²) that is 30 Å high.", "dft": "Plane-wave PAW DFT in our DFT code, with a cutoff of 540 eV (around which the plane waves fade out), the Γ point alone, Gaussian smearing of 0.01 eV and a dipole correction. Each gas is one molecule in a box, at the same cutoff. Structures were converged on r²SCAN+rVV10's own forces, to 0.03 eV/Å unless a doubt says otherwise, by our optimiser, in which a learned potential only chooses the next point. Each energy is then a single point with a search for lower electronic states, magnetic ones included. The values in HSE06-D3(BJ), rev-vdW-DF2 and RPBE are such single points on r²SCAN+rVV10's structures, and not those methods' own minima or saddles. RPBE has no dispersion term, so can put a state that dispersion binds, as it does a large adsorbed molecule, far too high.", "search": "Paths were searched with the potential PET-MAD (PET-MAD-S 1.6, learned from r²SCAN without spin), with D3(BJ) added. From 5 choices of reacting atoms it relaxed 221 poses with the bonds half made, tried to climb from 37 of them to saddles, and drove the bonds from 20 other starts, and found 20 paths, repeats included. The choices were of these sorts: at the grafted Zr, with the molecule's hydrogen going straight to the NMe₂; at the grafted Zr, with the molecule's proton passed on by an OH bonded to two Zn; at the grafted Zr, with the molecule's proton passed on by an OH bonded to one Ga. A second learned potential made 154 further searches for saddles and relaxed 200 poses of the adsorbed gas. The path that is given began as the second potential's proposal. 5 of the lowest paths were then tried in DFT. The record gives one that runs downhill from the gas if there is one, and otherwise the lowest, preferring those without side reactions. Each saddle has a negative curvature in DFT, and was followed down on both sides. A lower path, or another reaction altogether, may exist. Any barrier between the gas and the path's start wasn't searched for in DFT.", "zero_point_terms": "They are harmonic, from the vibrations of 18 atoms at and around the reacting bonds, with all the others held. Each is for r²SCAN+rVV10's own states, and needn't suit a method whose value is between others.", "warnings": "The optimiser's points go through the program's interface for dynamics, which can warn of a trajectory's energy whenever the search jumps to an unrelated structure. A real change of electronic state at a given structure shows against its single point, and is then listed as a doubt."}, "known_errors": ["This sort of step missed our check against measurements. Against 4 measured apparent activation energies, of silanes with silica's OH and of water with Al–CH₃, with zero-point terms added, r²SCAN+rVV10 was off by 0.27 eV on average (31% of their mean size), and too low in 2. On the same structures the error was 0.26 eV (30%) in HSE06-D3(BJ), 0.28 eV (33%) in rev-vdW-DF2, 0.48 eV (56%) in RPBE. Of 5 differences over 0.3 eV between those cases, r²SCAN+rVV10 had the right sign in 3, and was off by 0.45 eV (55%) on average. One reference was measured in supercritical CO₂, and one is our slope through two measured rates. No barrier of a metal precursor, or on a nitride, was checked. As a rough test of energies, one molecule's ligand exchanges in r²SCAN+rVV10 released this share of a whole cycle's measured heat, which includes the film's condensation: 72% for Al₂O₃.", "In 97 random steps of this kind, searched with one potential, a second search with twice the tries found a path more than 0.1 eV lower, or one with no barrier, in 16, where barriers averaged 0.9 eV. Three slower ones hadn't ended, and neither search can find a mechanism that wasn't among its routes.", "On our structures, mostly of non-metals, VASP's single points repeated 133 of r²SCAN+rVV10's barriers to 0.008 eV on average (1% of their mean size), and 159 reaction energies to 0.012 eV (1%). A finer k-mesh moved such values by under 0.01 eV on average (under 1%), and by 0.17 eV at most.", "Energies are electronic ones, extrapolated to no smearing, with no zero-point, thermal or entropy terms and no spin–orbit coupling. They hold for this slab and coverage, and the slab's size wasn't varied for this case."], "doubts": ["Some of these results are doubtful; see the notes after them."], "reacting_bonds": {"site_and_mechanism": "at the grafted Zr, with the molecule's hydrogen going straight to the NMe₂", "bonds_to_form": ["H135–N126", "Zr105–O134"], "bonds_to_break": ["O134–H135"], "bonds_free_to_break_or_stay": ["Ga81–N126", "Zr105–N126"]}, "outcome": "Two saddles were found on the path. The path's largest rise is from the path's end to the products apart.", "values": [{"quantity": "barrier", "definition": "The energy of saddle 1 less that of the adsorbed complex. It's the path's largest rise from a minimum to a later saddle. The path itself starts 0.43 eV above the latter, and no barrier between those two was calculated.", "eV": {"r²SCAN+rVV10": 0.83, "HSE06-D3(BJ)": 0.79, "rev-vdW-DF2": 0.74, "RPBE": 0.4}, "agreement": "The slab's 3 methods with dispersion span 0.09 eV, or 11% of r²SCAN+rVV10's value.", "zero_point_term_to_add_eV": {"r²SCAN+rVV10": -0.05}}, {"quantity": "saddle's energy from the gas", "definition": "The energy of saddle 1 less that of the reactants apart. It's negative where the saddle lies below the gas's level.", "eV": {"r²SCAN+rVV10": -0.16, "HSE06-D3(BJ)": -0.13, "rev-vdW-DF2": -0.14, "RPBE": 0.11}, "agreement": "The slab's 3 methods with dispersion agree on the sign, and span 0.03 eV, or 19% of r²SCAN+rVV10's value. RPBE, without dispersion, has the opposite sign to r²SCAN+rVV10.", "zero_point_term_to_add_eV": {"r²SCAN+rVV10": 0.07}}, {"quantity": "reverse barrier", "definition": "The energy of saddle 1 less that of the path's end. It's the largest such rise on the way back from the path's end.", "eV": {"r²SCAN+rVV10": 0.99, "HSE06-D3(BJ)": 0.92, "rev-vdW-DF2": 0.87, "RPBE": 0.47}, "agreement": "The slab's 3 methods with dispersion span 0.12 eV, or 12% of r²SCAN+rVV10's value.", "zero_point_term_to_add_eV": {"r²SCAN+rVV10": -0.07}}, {"quantity": "largest rise", "definition": "Each method's own largest rise from one state to a later one, between the reactants and the products, among the states that it calculated. In r²SCAN+rVV10 it's from the path's end to the products apart.", "eV": {"r²SCAN+rVV10": 1.71, "HSE06-D3(BJ)": 1.64, "rev-vdW-DF2": 1.59, "RPBE": 0.56}, "agreement": "The slab's 3 methods with dispersion span 0.12 eV, or 7% of r²SCAN+rVV10's value.", "zero_point_term_to_add_eV": {"r²SCAN+rVV10": -0.11}}, {"quantity": "adsorption energy", "definition": "The energy of the adsorbed complex less that of the reactants apart. It's negative where the gas binds, before it reacts. Only places near the reacting sites were searched.", "eV": {"r²SCAN+rVV10": -0.99, "HSE06-D3(BJ)": -0.92, "rev-vdW-DF2": -0.88, "RPBE": -0.29}, "agreement": "The slab's 3 methods with dispersion agree on the sign, and span 0.11 eV, or 11% of r²SCAN+rVV10's value. RPBE, without dispersion, has the same sign as r²SCAN+rVV10.", "zero_point_term_to_add_eV": {"r²SCAN+rVV10": 0.12}}, {"quantity": "reaction energy", "definition": "The energy of the products apart less that of the reactants apart. It's negative where the step releases energy. The surface after was relaxed from this path's end, and may not be in its lowest form.", "eV": {"r²SCAN+rVV10": 0.56, "HSE06-D3(BJ)": 0.58, "rev-vdW-DF2": 0.58, "RPBE": 0.2}, "agreement": "The slab's 3 methods with dispersion agree on the sign, and span 0.02 eV, or 4% of r²SCAN+rVV10's value. RPBE, without dispersion, has the same sign as r²SCAN+rVV10.", "zero_point_term_to_add_eV": {"r²SCAN+rVV10": 0.03}}, {"quantity": "reaction energy to the lowest product found", "definition": "The same equation's energy, to the lowest product of a separate search over sites and conformers, which a learned potential proposed and DFT relaxed. No path to that product was calculated. This case's series take this value. Its route or site, before it relaxed: at the grafted Zr, with the molecule's hydrogen going straight to the NMe₂. In it O134 is bonded to H136 and Zr105.", "eV": {"r²SCAN+rVV10": -0.52, "HSE06-D3(BJ)": -0.47, "rev-vdW-DF2": -0.49, "RPBE": -0.89}, "agreement": "The slab's 3 methods with dispersion agree on the sign, and span 0.05 eV, or 10% of r²SCAN+rVV10's value. RPBE, without dispersion, has the same sign as r²SCAN+rVV10."}, {"quantity": "reaction energy before anything leaves", "definition": "The energy of the path's end less that of the reactants apart.", "eV": {"r²SCAN+rVV10": -1.16, "HSE06-D3(BJ)": -1.05, "rev-vdW-DF2": -1.01, "RPBE": -0.35}, "agreement": "The slab's 3 methods with dispersion agree on the sign, and span 0.15 eV, or 13% of r²SCAN+rVV10's value. RPBE, without dispersion, has the same sign as r²SCAN+rVV10.", "zero_point_term_to_add_eV": {"r²SCAN+rVV10": 0.14}}, {"quantity": "desorption energy of what leaves", "definition": "The energy of the products apart less that of the path's end. It includes the surface's relaxation afterwards, and no barrier to it was searched for.", "eV": {"r²SCAN+rVV10": 1.71, "HSE06-D3(BJ)": 1.64, "rev-vdW-DF2": 1.59, "RPBE": 0.56}, "agreement": "The slab's 3 methods with dispersion agree on the sign, and span 0.12 eV, or 7% of r²SCAN+rVV10's value. RPBE, without dispersion, has the same sign as r²SCAN+rVV10.", "zero_point_term_to_add_eV": {"r²SCAN+rVV10": -0.11}}], "rate_constants": {"about": "log₁₀ of rates in s⁻¹ over one saddle at one site, by harmonic transition-state theory. Each takes its method's energies, and r²SCAN+rVV10's quantum vibrations of the atoms that the zero-point terms cover, with those under 50 cm⁻¹ raised to that. The spread is that of the methods with dispersion. It isn't the whole error, since tunnelling, other paths, anharmonic motion and the other atoms' entropy are left out. None is given where a barrier is too low for the theory, or from a molecule that the method binds by under 3kT. They haven't been checked against measurements, and aren't rates of growth or etching.", "tables": [{"of": "From the gas over saddle 1. It's for a free site and an ideal gas at 1 Torr, and holds while adsorbed molecules mostly desorb again. None is given where they would mostly fill the site. The products lie above this saddle, so the whole step can be far slower.", "rates": [{"celsius": 100, "log10_per_second": {"r²SCAN+rVV10": null, "HSE06-D3(BJ)": null, "rev-vdW-DF2": 3.5, "RPBE": 0.1}}, {"celsius": 200, "log10_per_second": {"r²SCAN+rVV10": 3.5, "HSE06-D3(BJ)": 3.2, "rev-vdW-DF2": 3.3, "RPBE": 0.6}, "spread_in_decades": 0.3}, {"celsius": 300, "log10_per_second": {"r²SCAN+rVV10": 3.4, "HSE06-D3(BJ)": 3.1, "rev-vdW-DF2": 3.2, "RPBE": 0.9}, "spread_in_decades": 0.3}, {"celsius": 400, "log10_per_second": {"r²SCAN+rVV10": 3.3, "HSE06-D3(BJ)": 3.0, "rev-vdW-DF2": 3.1, "RPBE": 1.2}, "spread_in_decades": 0.3}]}, {"of": "From the adsorbed complex over saddle 1. The molecule can desorb instead, so this doesn't rank gases by how readily they react. The products lie above this saddle, so the whole step can be far slower.", "rates": [{"celsius": 100, "log10_per_second": {"r²SCAN+rVV10": 2.4, "HSE06-D3(BJ)": 3.0, "rev-vdW-DF2": 3.6, "RPBE": 8.2}, "spread_in_decades": 1.2}, {"celsius": 200, "log10_per_second": {"r²SCAN+rVV10": 4.7, "HSE06-D3(BJ)": 5.2, "rev-vdW-DF2": 5.7, "RPBE": 9.3}, "spread_in_decades": 1.0}, {"celsius": 300, "log10_per_second": {"r²SCAN+rVV10": 6.3, "HSE06-D3(BJ)": 6.6, "rev-vdW-DF2": 7.1, "RPBE": 10.0}, "spread_in_decades": 0.8}, {"celsius": 400, "log10_per_second": {"r²SCAN+rVV10": 7.3, "HSE06-D3(BJ)": 7.6, "rev-vdW-DF2": 8.0, "RPBE": null}, "spread_in_decades": 0.7}]}, {"of": "Backwards from the path's end over saddle 1. The molecule can desorb instead, so this doesn't rank gases by how readily they react.", "rates": [{"celsius": 100, "log10_per_second": {"r²SCAN+rVV10": 0.0, "HSE06-D3(BJ)": 1.0, "rev-vdW-DF2": 1.6, "RPBE": 7.1}, "spread_in_decades": 1.6}, {"celsius": 200, "log10_per_second": {"r²SCAN+rVV10": 2.7, "HSE06-D3(BJ)": 3.5, "rev-vdW-DF2": 4.0, "RPBE": 8.3}, "spread_in_decades": 1.3}, {"celsius": 300, "log10_per_second": {"r²SCAN+rVV10": 4.4, "HSE06-D3(BJ)": 5.1, "rev-vdW-DF2": 5.5, "RPBE": 9.1}, "spread_in_decades": 1.1}, {"celsius": 400, "log10_per_second": {"r²SCAN+rVV10": 5.7, "HSE06-D3(BJ)": 6.2, "rev-vdW-DF2": 6.6, "RPBE": 9.6}, "spread_in_decades": 0.9}]}]}, "notes": ["The first search's path had its top at -0.16 eV from the reactants apart in r²SCAN+rVV10, and a saddle at which none of the step's bonds was clearly changing. So the search was repeated from another seed. That gave a path whose saddles and end reach -0.33 eV, and whose last energy, with any further reactions, is +0.56 eV. It was less sound or not clearly better, so this record gives the first. The first's last energy is +0.56 eV."], "states": {"about": "All of these are r²SCAN+rVV10's, unless a key names another method. An atom's number is its place in the cell, and a bonded neighbour is any atom within about 1.3 times the sum of the covalent radii, which at a saddle can be a mere contact. Energies count from the surface before the step, with any arriving gas far away. An imaginary wavenumber is from DFT's curvature along a direction that the optimiser's model gave, so its size is a lower limit. Stiff vibrations are the harmonic ones above 1300 cm⁻¹, of the atoms around the reacting bonds alone. A slab's gap and edges are those of the whole thin slab at its k-points, surface states and underside included, so they aren't the material's own. Where a molecule has no bound empty level, its LUMO is a state of its box. The dipole is the whole cell's, and is positive where its positive end is on top.", "in_order": [{"state": "the surface before the step", "is": "a minimum", "lengths_Å": {"Ga81–N126": 1.96, "Zr105–N126": 2.43}, "bonded_neighbours_Å": {"Ga81": "O66 1.83, O67 1.85, O79 1.89, N126 1.96", "Zr105": "N117 2.06, N126 2.43, O82 2.09, O69 2.11, C108 2.57, C107 2.58, C106 2.60, C110 2.60, C109 2.60", "N126": "C125 1.48, C127 1.48, Ga81 1.96, Zr105 2.43"}, "bader_charges_e": {"Ga81": 1.89, "Zr105": 2.4, "N126": -1.23}, "gap_eV": {"r²SCAN+rVV10": 1.17, "HSE06-D3(BJ)": 2.04}, "band_edges_from_the_vacuum_eV": {"r²SCAN+rVV10": {"highest_filled": -4.84, "lowest_empty": -3.67}, "HSE06-D3(BJ)": {"highest_filled": -5.39, "lowest_empty": -3.35}}, "dipole_e_Å": -0.15}, {"state": "the arriving gas", "is": "a molecule of H₂O", "lengths_Å": {"O134–H135": 0.96}, "stiff_vibrations_per_cm": [1642, 3811, 3913], "bonded_neighbours_Å": {"O134": "H135 0.96, H136 0.96", "H135": "O134 0.96"}, "bader_charges_e": {"O134": -1.13, "H135": 0.57}, "homo_lumo_gap_eV": {"r²SCAN+rVV10": 7.22, "HSE06-D3(BJ)": 7.97}}, {"state": "the adsorbed complex", "is": "a minimum off the path, the lowest that was found with the gas whole, which may lie at another site", "energy_eV": -0.99, "lengths_Å": {"O134–H135": 0.97, "H136–O66": 1.64, "O134–H104": 1.69}, "bonded_neighbours_Å": {"O66": "H101 0.97, Ga81 1.85", "H104": "O76 1.00", "O134": "H135 0.97, H136 1.00", "H135": "O134 0.97", "H136": "O134 1.00"}, "bader_charges_e": {"O66": -1.27, "H104": 0.65, "O134": -1.25, "H135": 0.59, "H136": 0.64, "sum over the atoms from the gas": -0.02}, "gap_eV": {"r²SCAN+rVV10": 1.17, "HSE06-D3(BJ)": 2.03}, "dipole_e_Å": -0.19}, {"state": "the path's start", "is": "a minimum", "energy_eV": -0.57, "lengths_Å": {"H135–N126": 4.54, "Zr105–O134": 3.94, "O134–H135": 0.97, "Ga81–N126": 1.97, "Zr105–N126": 2.39}, "other_bonds_since_the_reactants": "Zn73–O134 formed"}, {"state": "saddle 1", "is": "a saddle", "energy_eV": -0.16, "lengths_Å": {"H135–N126": 4.32, "Zr105–O134": 3.37, "O134–H135": 0.97, "Ga81–N126": 1.95, "Zr105–N126": 2.59}, "angles_deg": {"O134–H135–N126": 66, "Ga81–N126–H135": 94, "Zr105–N126–H135": 63, "H135–O134–Zr105": 115, "N126–Zr105–O134": 84}, "imaginary_wavenumber_per_cm": 41, "bonded_neighbours_Å": {"Ga81": "O66 1.84, O67 1.85, O79 1.89, N126 1.95", "Zr105": "O82 2.02, O69 2.09, N117 2.14, N126 2.59, C107 2.56, C108 2.56, C109 2.58, C106 2.60, C110 2.60", "N126": "C125 1.48, C127 1.48, Ga81 1.95, Zr105 2.59", "O134": "H135 0.97, H136 0.99", "H135": "O134 0.97"}, "bader_charges_e": {"Ga81": 1.89, "Zr105": 2.42, "N126": -1.21, "O134": -1.23, "H135": 0.58}, "gap_eV": {"r²SCAN+rVV10": 1.04, "HSE06-D3(BJ)": 1.92}, "dipole_e_Å": -0.43}, {"state": "intermediate 1", "is": "a minimum", "energy_eV": -0.38, "lengths_Å": {"H135–N126": 3.43, "Zr105–O134": 2.43, "O134–H135": 0.97, "Ga81–N126": 1.94, "Zr105–N126": 2.73}}, {"state": "saddle 2", "is": "a saddle", "energy_eV": -0.33, "lengths_Å": {"H135–N126": 2.91, "Zr105–O134": 2.39, "O134–H135": 0.96, "Ga81–N126": 1.93, "Zr105–N126": 2.86}, "angles_deg": {"O134–H135–N126": 103, "Ga81–N126–H135": 106, "Zr105–N126–H135": 61, "H135–O134–Zr105": 115, "N126–Zr105–O134": 76}, "imaginary_wavenumber_per_cm": 82, "bonded_neighbours_Å": {"Ga81": "O66 1.84, O67 1.85, O79 1.89, N126 1.93", "Zr105": "O82 2.04, O69 2.08, O134 2.39, N117 2.12, C108 2.55, C107 2.57, C109 2.59, C106 2.62, C110 2.64", "N126": "C127 1.47, C125 1.47, Ga81 1.93", "O134": "H135 0.96, H136 0.97, Zr105 2.39", "H135": "O134 0.96"}, "bader_charges_e": {"Ga81": 1.89, "Zr105": 2.46, "N126": -1.19, "O134": -1.2, "H135": 0.6}, "gap_eV": {"r²SCAN+rVV10": 0.88, "HSE06-D3(BJ)": 1.75}, "dipole_e_Å": -0.24}, {"state": "the path's end", "is": "a minimum", "energy_eV": -1.16, "lengths_Å": {"H135–N126": 1.03, "Zr105–O134": 2.07, "O134–H135": 1.96, "Ga81–N126": 2.01, "Zr105–N126": 3.72}, "bonded_neighbours_Å": {"Ga81": "O66 1.82, O67 1.82, O79 1.85, N126 2.01", "Zr105": "O134 2.07, O69 2.12, O82 2.12, N117 2.12, C108 2.56, C109 2.58, C107 2.58, C106 2.61, C110 2.62", "N126": "H135 1.03, C125 1.48, C127 1.48, Ga81 2.01", "O134": "H136 0.97, Zr105 2.07", "H135": "N126 1.03"}, "bader_charges_e": {"Ga81": 1.91, "Zr105": 2.46, "N126": -1.15, "O134": -1.23, "H135": 0.45}, "gap_eV": {"r²SCAN+rVV10": 1.19, "HSE06-D3(BJ)": 2.07}, "dipole_e_Å": -0.36}, {"state": "the surface after the step", "is": "a minimum", "lengths_Å": {"Zr105–O134": 2.0}, "stiff_vibrations_per_cm": [3769, 3784], "bonded_neighbours_Å": {"Ga81": "O67 1.82, O66 1.83, O79 1.83, O42 1.96", "Zr105": "O134 2.00, O69 2.09, O82 2.21, N117 2.15, C108 2.55, C107 2.55, C109 2.58, C106 2.60, C110 2.63", "O134": "H136 0.96, Zr105 2.00"}, "bader_charges_e": {"Ga81": 1.94, "Zr105": 2.47, "O134": -1.22}, "gap_eV": {"r²SCAN+rVV10": 0.74, "HSE06-D3(BJ)": 1.57}, "band_edges_from_the_vacuum_eV": {"r²SCAN+rVV10": {"highest_filled": -5.58, "lowest_empty": -4.84}, "HSE06-D3(BJ)": {"highest_filled": -6.14, "lowest_empty": -4.57}}, "dipole_e_Å": -0.93, "other_bonds_since_the_reactants": "O42–Ga81 formed, and O42–Zn48 parted"}, {"state": "the leaving gas", "is": "a molecule of C₂H₇N", "lengths_Å": {"H135–N126": 1.01}, "bonded_neighbours_Å": {"N126": "H135 1.01, C125 1.45, C127 1.45", "H135": "N126 1.01"}, "bader_charges_e": {"N126": -1.03, "H135": 0.34}, "homo_lumo_gap_eV": {"r²SCAN+rVV10": 5.14, "HSE06-D3(BJ)": 5.58}}]}, "structures": {"about": "Positions in Å of the reacting groups and the atoms that hold them, with the vacuum along +z. The slab is periodic in its plane, so two bonded atoms may be printed a cell apart. The minima and saddles are r²SCAN+rVV10's.", "the path's start": "O66 6.25 5.67 16.15; O67 8.36 7.83 15.70; Zn73 10.21 8.39 16.42; O79 9.08 4.93 15.56; Ga81 7.99 6.19 16.43; Zr105 10.50 5.21 18.55; C125 7.02 5.29 18.89; N126 8.23 5.96 18.38; C127 8.34 7.24 19.10; H128 7.12 5.06 19.96; H129 6.82 4.37 18.34; H130 6.15 5.94 18.76; H131 7.48 7.90 18.89; H132 8.37 7.07 20.18; H133 9.24 7.78 18.81; O134 11.72 8.93 18.04; H135 11.02 9.54 18.32; H136 11.62 8.09 18.59", "saddle 1": "O66 6.21 5.65 16.13; O67 8.23 7.89 15.94; Zn73 10.12 8.36 16.40; O79 9.08 5.01 15.50; Ga81 7.94 6.15 16.49; Zr105 10.79 5.35 18.68; C125 7.27 4.67 18.64; N126 8.25 5.74 18.36; C127 7.89 6.92 19.17; H128 7.29 4.34 19.68; H129 7.45 3.80 18.00; H130 6.25 5.02 18.42; H131 6.88 7.28 18.93; H132 7.91 6.68 20.24; H133 8.60 7.73 19.00; O134 10.76 8.56 19.73; H135 10.73 9.22 19.02; H136 11.48 7.94 19.46", "saddle 2": "O66 6.18 5.63 16.14; O67 8.23 7.88 15.94; Zn73 10.12 8.36 16.33; O79 9.07 5.02 15.50; Ga81 7.92 6.13 16.48; Zr105 11.08 5.54 18.68; C125 7.51 4.49 18.61; N126 8.25 5.74 18.35; C127 7.62 6.81 19.14; H128 7.59 4.20 19.67; H129 7.93 3.68 18.01; H130 6.45 4.59 18.37; H131 6.52 6.81 19.05; H132 7.86 6.71 20.21; H133 7.94 7.79 18.79; O134 10.54 7.65 19.67; H135 9.69 8.03 19.40; H136 11.22 8.15 19.20", "the path's end": "O66 6.19 5.56 16.11; O67 8.28 7.84 15.67; Zn73 10.14 8.35 16.27; O79 9.09 4.96 15.56; Ga81 7.89 6.17 16.29; Zr105 11.79 5.94 18.58; C125 8.21 4.61 18.65; N126 8.09 6.03 18.28; C127 7.00 6.69 19.04; H128 8.31 4.50 19.73; H129 9.09 4.18 18.16; H130 7.32 4.08 18.32; H131 6.08 6.15 18.87; H132 7.25 6.69 20.10; H133 6.87 7.72 18.68; O134 10.50 7.26 19.51; H135 8.97 6.50 18.55; H136 10.32 8.06 18.99"}, "notes_on_the_results": {"doubts": ["The path's start lies 0.43 eV above the adsorbed complex. No path up to it was converged, so a higher saddle may lie there. Or a much easier way may start from that complex.", "At saddle 1 none of the step's own bonds is clearly forming or breaking: each is either well beyond a bond's length or little changed by the unstable mode, in which O134 moves most. So it's either a very loose saddle or that of another motion on the way, such as a group's turning. Values that rest on it are this path's, and a better path may lie lower.", "This path's product lies 1.1 eV above the lowest that was found in r²SCAN+rVV10, so the rise to it is this path's alone, and the step's may be far lower."]}, "run_times": ["search for the lowest product with the learned potential PET-MAD and D3(BJ), 2 runs (136 to 143 atoms): 534 to 1,182 s each on 16 vCPUs (AMD EPYC, Intel Xeon).", "first guesses at the step's saddles with the learned potential PET-MAD and D3(BJ), 3 runs (136 to 143 atoms): 479 to 730 s each on 16 vCPUs (AMD EPYC).", "relaxations with a learned potential, and not DFT, 4 runs (126 to 136 atoms): 28 to 54 s each on one shared H100.", "checks of the proposed structures with the learned potential PET-MAD and D3(BJ), 4 runs (136 to 143 atoms): 79 to 1,210 s each on 8 vCPUs (AMD EPYC, Intel Xeon).", "r²SCAN+rVV10 relaxation in our DFT code, with the learned potential PET-MAD choosing the steps, 20 runs (105 to 136 atoms): 51 to 304 s each on 16 vCPUs (AMD EPYC, Intel Xeon).", "r²SCAN+rVV10 single point in our DFT code, with a search for lower electronic states, 29 runs (105 to 136 atoms): 62 to 301 s each on 16 vCPUs (AMD EPYC, AMD EPYC 9755, Intel Xeon, Intel Xeon 6975P-C).", "r²SCAN+rVV10 relaxation of a molecule in our DFT code, with the learned potential PET-MAD choosing the steps (38 atoms): 38 s on 16 vCPUs (AMD EPYC).", "r²SCAN+rVV10 single point of a molecule in our DFT code, with a search for lower electronic states (38 atoms): 39 s on 16 vCPUs (AMD EPYC).", "search for the step's paths with the learned potential PET-MAD and D3(BJ), 2 runs (136 atoms): 7,914 to 15,290 s each on 16 vCPUs (AMD EPYC).", "searches for saddles and their ends with a learned potential, and not DFT, 6 runs (136 atoms): 26 to 756 s each on one shared H100.", "turning groups about their bonds, with no energies, 2 runs: 3 to 4 s each on 4 vCPUs (AMD EPYC).", "r²SCAN+rVV10 relaxation of a molecule in our DFT code, with the learned potential PET-MAD choosing the steps, 4 runs (3 to 10 atoms): 12 to 67 s each on 8 vCPUs (AMD EPYC, Intel Xeon).", "r²SCAN+rVV10 single point of a molecule in our DFT code, with a search for lower electronic states, 4 runs (3 to 10 atoms): 15 to 67 s each on 8 vCPUs (AMD EPYC, AMD EPYC 9755, Intel Xeon).", "r²SCAN+rVV10 search for saddles and their ends in our DFT code, with the learned potential PET-MAD choosing the steps, 2 runs (136 atoms): 2,795 to 3,853 s each on 16 vCPUs (AMD EPYC).", "rev-vdW-DF2 single point in our DFT code, with a search for lower electronic states, 2 runs (126 to 133 atoms): 47 to 49 s each on 16 vCPUs (AMD EPYC).", "RPBE single point in our DFT code, with a search for lower electronic states, 2 runs (126 to 133 atoms): 46 to 48 s each on 16 vCPUs (AMD EPYC, Intel Xeon).", "HSE06-D3(BJ) single point in our DFT code, with a search for lower electronic states, 2 runs (126 to 133 atoms): 18 to 34 s each on one H100.", "ωB97M-V single point in our DFT code, with a search for lower electronic states (126 atoms): 49 s on one H100.", "rev-vdW-DF2 single point of a molecule in our DFT code, with a search for lower electronic states, 3 runs (3 to 10 atoms): 11 to 32 s each on 8 vCPUs (AMD EPYC, Intel Xeon).", "RPBE single point of a molecule in our DFT code, with a search for lower electronic states, 3 runs (3 to 10 atoms): 6 to 17 s each on 8 vCPUs (AMD EPYC, Intel Xeon).", "HSE06-D3(BJ) single point of a molecule in our DFT code, with a search for lower electronic states, 3 runs (3 to 10 atoms): 12 to 35 s each on 8 vCPUs (AMD EPYC, Intel Xeon).", "rev-vdW-DF2 single points on 5 structures in our DFT code, with a search for lower electronic states (136 atoms): 496 s on 16 vCPUs (Intel Xeon).", "RPBE single points on 5 structures in our DFT code, with a search for lower electronic states (136 atoms): 197 s on 16 vCPUs (AMD EPYC).", "HSE06-D3(BJ) single points on 5 structures in our DFT code, with a search for lower electronic states (136 atoms): 86 s on one H100.", "r²SCAN+rVV10 force constants by finite differences in our DFT code, 10 runs (126 to 136 atoms): 508 to 4,407 s each on 16 vCPUs (AMD EPYC, Intel Xeon, Intel Xeon 6975P-C).", "r²SCAN+rVV10 force constants by finite differences in our DFT code, 3 runs (3 to 10 atoms): 35 to 395 s each on 8 vCPUs (AMD EPYC, Intel Xeon).", "rev-vdW-DF2 single points on 4 structures in our DFT code, with a search for lower electronic states (136 atoms): 188 s on 16 vCPUs (AMD EPYC).", "RPBE single points on 4 structures in our DFT code, with a search for lower electronic states (136 atoms): 182 s on 16 vCPUs (Intel Xeon).", "HSE06-D3(BJ) single points on 4 structures in our DFT code, with a search for lower electronic states (136 atoms): 63 s on one H100."]}